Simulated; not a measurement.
{"formula": "Mo", "space_group": "Im-3m", "property": "dilute substitutional solute", "of": {"solute": "Ta"}, "method": {"name": "r²SCAN supercell, relaxed in a fixed cell and corrected for its strain", "program": "dft", "known_error": "In pure non-magnetic metals, plain r²SCAN missed 22 measured heats of solution by 0.13 eV on average and up to 0.5, 32 changes of volume by 0.6 Å³ and up to 3.8, with transition metals' the worst, and 18 bindings with a vacancy by 0.07 eV and up to 0.2, and all three heats at saturation were 0.3 to 0.7 eV too high."}, "notes": ["One atom of Ta took the place of one of Mo in a supercell of 54 atoms that repeats every 9.5 Å, and the atoms were relaxed in the fixed cell.", "No site between the atoms was calculated. Each relaxation kept its starting symmetry, so a lower form with less would have been missed. Zero-point motion and the entropy of vibrations are left out."], "structure": {"cell": {"a": 3.151}, "sites": [["Mo", "2a", 0, 0, 0]], "relaxed_in": "r²SCAN", "starting_structure": "a measured one from the Crystallography Open Database"}, "values": {"replaces": "Mo", "heat_of_solution_from_its_element_eV": -0.61, "heat_of_solution_at_saturation_eV": -0.02, "change_of_volume_Å3_per_solute_atom": 2.0, "strongest_binding_with_a_neighbouring_vacancy_eV": -0.07}, "ground_state": {"method": "r²SCAN", "program": "dft", "energy_above_hull_meV_per_atom": 0, "magnetic_order": "none"}, "notes_on_the_results": {"notes": ["Its heat of solution is −0.61 eV, counted from bcc Ta (space group Im-3m), so dissolving it gives off heat. At saturation the heat is −0.02 eV, with a chemical potential, counted from the element at 0 K, of −0.59 eV for Ta, in equilibrium with solid TaMo₁₅ (structure by analogy). That heat depends on how stable solid TaMo₁₅ really is, for which only a predicted structure was used. With little or no cost even then, it may dissolve far beyond the dilute limit, or form a compound that isn't listed.", "Relaxing moves the nearest atoms: 14 Mo by 0.01 Å outwards on average. By the cell's stress and the host's bulk modulus, each atom of Ta would swell the crystal by 2.0 Å³, or 13% of a mean atom's volume. The Ta has next to no moment.", "Its binding energy with a vacancy of Mo at 2.73 Å is −0.07 eV, so they repel. There the Ta moves 0.08 Å towards the empty site. With other neighbours it is −0.20 eV for Mo at 3.15 Å. Each is counted from the solute and the vacancy in cells of their own, with every cell corrected for its strain."]}, "run_times": {"this_property": ["Choice of a supercell: 3 s on 16 vCPUs (Intel Xeon).", "r²SCAN single point, 3 runs (1 atom, 24×24×24 k-mesh): 4 to 5 s each on 4 vCPUs (AMD EPYC), summing to 14 s.", "r²SCAN single point, 10 runs: from 22 s (53 atoms, 3×3×3 k-mesh, spin-polarised) to 2.3 min (53 atoms, 256 k-points) on 16 vCPUs (AMD EPYC), summing to 10 min.", "r²SCAN relaxation in a fixed cell, 8 runs (3×3×3 k-mesh): from 13 s (53 atoms, 5 steps) to 41 s (53 atoms, 6 steps) on 16 vCPUs (AMD EPYC), summing to 3.5 min.", "Together these used 3.7 vCPU-hours.", "Its runs, timed or not, include those on the perfect crystal, but not any shared ones behind its elements' energies and its competing phases."]}}